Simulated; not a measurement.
{"subject": "Segregation of Cu in place of Ni to the Σ11 (113)[1-10] symmetric tilt boundary of NiSi2 (fluorite)", "series": ["Guests in place of Ni at the Σ11 (113)[1-10] symmetric tilt boundary of NiSi2 (fluorite), in which the guest changes", "Cu in place of Ni at the grain boundaries of NiSi2 (fluorite), in which the boundary changes"], "method": "Plane-wave PAW r²SCAN, at a cutoff of 480 eV, with no spin–orbit coupling, zero-point energy or entropy. The periodic cell has 126 sites and one guest for every 0.72 nm² of the boundary, 8.5 Å from its images. Its size is fixed, and its second boundary, whose atoms are held, is 11.7 Å away. The learned potential PET-MAD proposed forms at the boundary from 29 starts. r²SCAN relaxed 4 of those forms, mostly the likeliest to be lowest. The perfect crystal, in a cell of 96 sites, was searched likewise. Throughout, the perfect crystal included, the guest replaces one Ni atom. It may prefer another sort of site, which isn't compared here. A guest beside a vacancy wasn't tried, and a large one may lie lower there. Relaxations ran to 0.015 eV/Å, looser than the program's default, on 5 k-points with a Gaussian smearing of 0.25 eV. Each energy is a single point on 35 k-points, at a smearing of 0.15 eV, with a search for lower electronic states, extrapolated to no smearing. In those the program solves a few k-points and interpolates to the rest, which isn't its default, and the search's trials take a coarser mesh. The other cells' meshes are about as dense. The other methods are such single points on r²SCAN's lowest structures, scaled to their own volume of NiSi2: PBEsol (360 eV, lengths × 1.0007) and RPBE (360 eV, lengths × 1.0174). Neighbours are an element's atoms up to 1.25 times as far as its nearest. A segregation energy is a form's energy less that of the guest's lowest form in the perfect crystal, so a negative one means that the boundary binds it. Whether the guest would dissolve or precipitate isn't tested.", "known_errors": "In our tests on 6 cases in conducting compounds, twice the area moved the lowest segregation energy by 0.03 eV on average (3% of the mean size, and at most 0.05 eV), and the change in the work of separation by 0.02 eV on average (2% of the mean size, and at most 0.03 eV). Harder searches on other potentials found a form over 0.05 eV lower, in the bulk or at the boundary, in 1 of 20 random cases, and on the faces in 1 of 20. The wider cells were of NiAl, RuAl and TiN, the searches were in those, ZrN and TaN, and neither had a silicide or an antisite. ", "lab_check": "Too few measurements could be compared to pass or fail our segregation energies in conducting compounds. Against the only one, a loosely measured free energy in NiAl, r²SCAN bound the guest too strongly, by 438% of the measured size.", "clean_boundary": {"method": "r²SCAN", "crystal": "fluorite", "sigma": 11, "disorientation_deg": 50.48, "energy_J_m2": 0.734, "excess_volume_A": 0.31, "work_of_separation_J_m2": 2.15, "roomiest_hole_radius_A": 2.31, "roomiest_hole_radius_in_the_bulk_A": 2.33, "repeat_in_coincidence_cells": 1, "found_by": "A search of 2,707 trials on interatomic potentials, ranked by the learned PET-MAD, varied the grains' slide, the boundary's number of atoms and its repeat, at the crystal's composition. r²SCAN relaxed the lowest candidates, and this is the lowest of those that ended soundly, or the simplest that ties with it."}, "in_the_perfect_crystal": [{"form": "in place of Ni", "r²SCAN": {"site_without_the_guest": {"neighbours": "8 Si at a mean 2.33 Å", "Voronoi_volume_A3": 11.0}, "guest_to_neighbours_A": {"Si": [2.38, 2.38, 2.38, 2.38, 2.38, 2.38, 2.38, 2.38]}, "guest_Voronoi_volume_A3": 11.7, "largest_move_of_the_host_A": 0.05, "guest_Bader_charge_e": -0.67}}], "at_the_boundary": [{"form": "in place of Ni, 1.9 Å from the plane", "such_places_per_nm2": 8.31, "r²SCAN": {"site_without_the_guest": {"neighbours": "7 Si at a mean 2.31 Å", "Voronoi_volume_A3": 11.8}, "guest_to_neighbours_A": {"Si": [2.3, 2.31, 2.32, 2.37, 2.39, 2.43, 2.48]}, "guest_Voronoi_volume_A3": 12.8, "largest_move_of_the_host_A": 0.17, "guest_Bader_charge_e": -0.56, "segregation_energy_eV": -0.54}}, {"form": "in place of Ni, on the plane (the roomiest site)", "such_places_per_nm2": 4.16, "r²SCAN": {"site_without_the_guest": {"neighbours": "8 Si at a mean 2.41 Å", "Voronoi_volume_A3": 12.5}, "guest_to_neighbours_A": {"Si": [2.43, 2.43, 2.44, 2.44, 2.45, 2.45, 2.45, 2.61]}, "guest_Voronoi_volume_A3": 13.4, "largest_move_of_the_host_A": 0.08, "guest_Bader_charge_e": -0.43, "segregation_energy_eV": -0.48}}, {"form": "in place of Ni, 3.4 Å from the plane (the tightest site)", "such_places_per_nm2": 8.31, "r²SCAN": {"site_without_the_guest": {"neighbours": "8 Si at a mean 2.34 Å", "Voronoi_volume_A3": 11.1}, "guest_to_neighbours_A": {"Si": [2.37, 2.38, 2.38, 2.39, 2.39, 2.39, 2.42, 2.42]}, "guest_Voronoi_volume_A3": 11.8, "largest_move_of_the_host_A": 0.07, "guest_Bader_charge_e": -0.67, "segregation_energy_eV": -0.18}}], "lowest_form": {"segregation_energy_eV": {"r²SCAN": -0.54, "PBEsol": -0.47, "RPBE": -0.42}, "agreement": "The methods agree on the sign. In r²SCAN, PBEsol and RPBE the boundary binds the guest. They span 0.12 eV, or 22% of the largest."}, "cohesion": {"method": "The cell is parted at the weakest cut that was found for the clean boundary (others may be as weak) by 13 Å of vacuum, with a dipole correction, and relaxed. The change in the work of separation is the guest's energy on the faces less that in its lowest form at the boundary (Rice and Wang's measure), so a positive one strengthens it and a negative one embrittles it. This is ideal brittle parting, with no plasticity, and it matters only as far as the guest gathers there. r²SCAN relaxed 3 of the potential's forms on the faces.", "lab_check": "Too few measurements could be compared to pass or fail our changes to cohesion in conducting compounds. r²SCAN had the right sign for 0 of 2 guests that mechanical tests find to strengthen NiAl's boundaries, or for 2 of 2 with the guest left where the cut finds it. No other compound was checked.", "with_the_guest_in_its_lowest_form_on_or_just_under_either_face": {"form": "in place of Ni, 0.3 Å beneath the outermost plane of a face that ends in Ni and Si, though open to the vacuum", "r²SCAN": {"site_without_the_guest": {"neighbours": "5 Si at a mean 2.29 Å"}, "guest_to_neighbours_A": {"Si": [2.33, 2.33, 2.36, 2.4, 2.41]}, "largest_move_of_the_host_A": 0.08, "guest_Bader_charge_e": -0.26, "change_in_work_function_eV": -0.1, "segregation_energy_eV": -1.26}, "change_in_work_of_separation_eV_per_guest": {"r²SCAN": -0.72, "PBEsol": -0.67, "RPBE": -0.64}, "at_this_coverage": {"r²SCAN": {"J_m2": -0.16, "percent_of_the_clean_work": -7.4}}, "agreement": "The methods agree on the sign. In r²SCAN, PBEsol and RPBE it lowers the work of separation of the boundary. They span 0.08 eV, or 11% of the largest."}, "with_the_guest_left_where_that_cut_finds_it": "the same form"}, "structure": {"about": "The lowest form at the boundary, relaxed in r²SCAN, in Å, from the guest outwards. The boundary is normal to z.", "cell": [[5.713, -6.316, 0.0], [5.713, 6.316, 0.0], [0.0, 0.0, 23.364]], "atoms": "Cu 0.00 0.00 0.00; Si 0.08 -1.14 -2.00; Si -1.89 0.56 -1.20; Si 0.68 1.07 1.94; Si 1.97 0.56 -1.19; Si 0.20 -2.30 0.62; Si 0.13 2.42 -0.15; Si -1.28 -0.47 2.07; Si 2.56 -0.44 1.91; Ni 0.10 -3.39 -1.44; Ni -1.79 2.91 -1.44; Ni -1.83 -0.61 -3.25; Ni -3.79 0.04 -0.04; Si -3.11 1.06 1.89; Ni -1.67 -2.81 1.93; Ni 2.00 2.91 -1.44; Ni 3.82 0.05 -0.04; Ni 1.98 -0.61 -3.25; Ni 0.04 0.04 3.89; Si 0.23 -2.23 3.26; Ni 0.23 3.51 1.93; Ni 2.14 -2.81 1.92; Si -1.80 1.71 -3.46; Si -3.59 -2.22 0.58; Si -1.81 -2.86 -2.67; Si -1.78 -3.93 -0.18; Si 2.00 1.71 -3.46; Si -3.74 -1.14 -1.97; Si 0.10 3.46 -2.68; Si 2.01 -2.86 -2.67; Si 2.03 -3.93 -0.19; Si 0.07 -0.04 -4.44; Si -1.70 4.10 0.58; Si 3.89 -1.14 -1.96; Si 0.13 2.39 4.03; Si 4.51 1.04 1.90; Ni 0.10 2.27 -4.64; Si -3.59 -2.23 3.25; Si -1.84 0.57 4.98; Ni -3.76 0.04 3.84; Si 1.98 0.57 4.98; Si -5.04 -0.44 1.91; Ni 3.84 0.04 3.85; Si -1.69 4.09 3.25; Si 0.10 -4.61 -3.45; Si -3.74 -0.04 -4.44; Si -1.83 -1.79 -5.22; Si 1.98 -1.79 -5.22; Si 0.04 -5.75 -1.16; Si 3.88 -0.03 -4.44; Si -1.78 -3.95 4.01; Si 0.09 -1.14 5.79; Si 2.04 -3.95 4.00; Ni 0.11 -3.41 5.26; Ni -1.80 2.91 5.26; Ni 2.02 2.92 5.27; Ni -1.81 -4.04 -4.64; Ni 2.00 -4.04 -4.64; Ni 0.07 -1.24 -6.44; Ni 0.07 5.72 -3.24; Si -1.81 2.81 -5.92; Si 0.12 1.11 -6.72; Si 2.00 2.81 -5.92; Si 0.09 -3.51 -5.92; Si 0.07 4.53 -5.21; Si -3.72 -1.13 5.77; Si 3.90 -1.13 5.77; Ni -1.82 -0.60 7.05; Si -1.80 -2.85 6.48; Si 0.10 3.46 6.48; Ni 1.99 -0.60 7.06; Si 2.01 -2.85 6.48; Ni -3.74 -1.24 -6.43; Si 0.07 -5.76 4.96; Ni 3.88 -1.24 -6.43; Si -1.80 1.71 7.27; Si 2.01 1.71 7.27; Si -3.69 1.11 -6.72; Si 3.93 1.11 -6.72; Si -1.86 -0.70 -7.69; Si 1.96 -0.70 -7.69; Ni -1.76 1.63 -7.84; Si 0.08 -0.03 8.24; Ni 2.05 1.63 -7.84; Si 0.10 -4.61 7.26; Ni 0.10 2.28 8.45; Si -0.04 -2.41 -8.45; Si -3.73 -0.03 8.24; Ni 0.08 5.71 7.04; Si 3.89 -0.03 8.24; Ni 0.15 -4.68 -7.84; Si -1.82 -1.79 9.02; Si 1.99 -1.79 9.02; Si 1.86 3.90 -8.45; Si -1.95 3.90 -8.45; Si 0.05 5.61 -7.69; Ni -1.80 -4.04 8.45; Ni 2.01 -4.04 8.45; Si 1.39 0.62 -9.78; Si -0.49 2.12 -9.78; Si 0.08 4.53 9.02; Si -2.42 0.62 -9.78; Ni 1.84 -1.83 -9.78; Ni -1.97 -1.83 -9.78; Si -1.81 2.81 9.73; Ni 0.07 -1.24 10.24; Si 2.00 2.81 9.73; Si 0.10 -3.51 9.73; Si 3.32 2.12 -9.78; Si 0.12 1.11 10.53; Si 1.42 -4.19 -9.78; Ni -0.07 4.49 -9.78; Ni -3.74 -1.24 10.24; Ni 3.88 -1.24 10.24; Si -3.69 1.11 10.53; Si 3.93 1.11 10.53; Si -0.52 -5.69 -9.78; Si -0.04 -2.41 -11.11; Si -1.85 -0.70 11.50; Si 1.96 -0.70 11.50; Ni -1.76 1.63 11.64; Si 1.86 3.90 -11.11; Ni 2.05 1.63 11.64; Si -1.95 3.90 -11.11; Ni 0.15 -4.68 11.64; Si 0.05 5.62 11.50"}, "run_times": ["relaxations with the learned potential PET-MAD, which propose the guest's sites, 3 runs (96 to 126 atoms): 64 to 214 s each on 16 vCPUs (AMD EPYC, Intel Xeon).", "r²SCAN relaxation, 14 runs (96 to 126 atoms): 52 to 960 s each on 8 vCPUs (AMD EPYC, Intel Xeon).", "r²SCAN single point, with a search for lower electronic states, in the DFT code, 2 runs (96 atoms): 416 to 832 s each on 8 vCPUs (AMD EPYC, Intel Xeon).", "PBEsol stresses of the perfect crystal, for its lattice, in the DFT code (3 atoms): 6 s on 16 vCPUs (AMD EPYC).", "PBEsol single point, with a search for lower electronic states, in the DFT code, 4 runs (96 to 126 atoms): 155 to 419 s each on 8 vCPUs (AMD EPYC, Intel Xeon).", "RPBE stresses of the perfect crystal, for its lattice, in the DFT code (3 atoms): 6 s on 16 vCPUs (AMD EPYC).", "RPBE single point, with a search for lower electronic states, in the DFT code, 4 runs (96 to 126 atoms): 210 to 1,225 s each on 8 vCPUs (AMD EPYC, Intel Xeon).", "r²SCAN single point, with a search for lower electronic states, in the DFT code (126 atoms): 53 s on one H200.", "r²SCAN single point, with a search for lower electronic states, in the DFT code, 6 runs (126 atoms): 32 to 50 s each on one H100.", "PBEsol single point, with a search for lower electronic states, in the DFT code, 2 runs (126 atoms): 20 to 24 s each on one H100.", "RPBE single point, with a search for lower electronic states, in the DFT code, 2 runs (126 atoms): 24 to 39 s each on one H100."]}